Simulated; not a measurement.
{"formula": "SbTeSe", "space_group": "C2/m", "property": "Seebeck coefficient against doping and temperature", "of": {"carriers": "holes"}, "method": {"name": "Boltzmann equation at a constant relaxation time, on HSE06's bands with spin–orbit coupling, as our own script fitted them to its levels and r²SCAN's", "program": "The DFT code and BoltzTraP2 26.3.1", "known_error": "In our tests on five undoped semimetals at 300 K, it had the wrong sign in two, and missed the measured coefficients by 8 to 79 μV/K, while it gave another, Fe₂VAl, a false gap of about 1 eV. In later tests with the DFT code on ScAs and WSi₂, whose bands overlap by over 1 eV, it had the right signs, and missed their small coefficients by up to 7 μV/K. In our tests on 16 doped crystals with gaps under 1 eV in r²SCAN, it missed 66 measured coefficients by 20 μV/K in the median, and nine in ten by under 70."}, "notes": ["BoltzTraP2 interpolated the bands from 738 k-points that symmetry leaves distinct, and misses further points near the edges by about 3 meV.", "The undoped values hang on the gap, and the coefficient above all on the assumption that electrons and holes have the same relaxation time.", "Each mass is that of one parabolic band with as many holes and the same conductivity or Seebeck coefficient. Those are of the holes alone, and count the undoped crystal's own among them.", "The values without an axis are for grains of all orientations side by side. In so low a symmetry the axes are the conductivity's principal ones, which are found anew at each doping and temperature.", "While one sign of carrier conducts, the coefficient depends on how the relaxation time changes with energy, and not on its length. The second set of values has scattering in proportion to the density of states, which in doped crystals missed measurements by more, nearly always falling short, and sometimes had the wrong sign.", "The highest power factor is sought among the dopings of 10¹⁷ to 10²¹ per cm³ that give the coefficient the carriers' own sign, and leave the Fermi level within 0.5 eV of the gap.", "Doping only moves the Fermi level in the static crystal's bands, which is crude at 10²¹ per cm³. Phonon drag and polarons are left out, and whether the crystal can be so doped or so heated isn't calculated."], "caution": "Some of these results are doubtful; see the notes after them.", "values": {"net_doping_per_cm3": [1e+18, 1e+19, 1e+20, 1e+21], "seebeck_coefficient_microvolt_per_K": {"300 K": [399, 242, 145, 63], "600 K": [9, 274, 248, 107], "900 K": [-42, 23, 259, 140]}, "seebeck_coefficient_with_scattering_by_density_of_states_microvolt_per_K": {"300 K": [297, 148, 10, 16], "600 K": [-155, 24, 87, 25], "900 K": [-137, -127, 35, 42]}, "seebeck_coefficient_by_axis_microvolt_per_K": {"best conducting": {"300 K": [398, 231, 124, 64], "600 K": [-148, 241, 232, 107], "900 K": [-179, -132, 256, 138]}, "second": {"300 K": [366, 235, 188, 62], "600 K": [266, 390, 277, 109], "900 K": [171, 229, 308, 144]}, "third": {"300 K": [439, 277, 135, 62], "600 K": [235, 208, 236, 105], "900 K": [198, 225, 193, 135]}}, "conductivity_over_relaxation_time_1e18_per_ohm_m_s": {"300 K": [0.1, 0.97, 8.1, 58], "600 K": [0.71, 0.96, 6.7, 50], "900 K": [3.0, 2.9, 5.8, 42]}, "conductivity_over_relaxation_time_by_axis_1e18_per_ohm_m_s": {"best conducting": {"300 K": [0.17, 1.6, 12, 72], "600 K": [1.3, 1.4, 9.3, 63], "900 K": [5.6, 5.0, 7.7, 54]}, "second": {"300 K": [0.072, 0.65, 7.0, 68], "600 K": [0.42, 0.79, 6.6, 57], "900 K": [1.8, 2.0, 5.9, 48]}, "third": {"300 K": [0.064, 0.62, 5.1, 33], "600 K": [0.41, 0.71, 4.1, 29], "900 K": [1.6, 1.8, 3.9, 24]}}, "undoped_seebeck_coefficient_microvolt_per_K": {"300 K": -62, "600 K": -35, "900 K": -48}, "undoped_seebeck_coefficient_with_scattering_by_density_of_states_microvolt_per_K": {"300 K": -191, "600 K": -169, "900 K": -138}, "undoped_seebeck_coefficient_by_axis_microvolt_per_K": {"best conducting": {"300 K": -230, "600 K": -182, "900 K": -183}, "second": {"300 K": 322, "600 K": 191, "900 K": 164}, "third": {"300 K": 133, "600 K": 252, "900 K": 194}}, "undoped_conductivity_over_relaxation_time_1e18_per_ohm_m_s": {"300 K": 0.03, "600 K": 0.72, "900 K": 3.0}, "undoped_conductivity_over_relaxation_time_by_axis_1e18_per_ohm_m_s": {"best conducting": {"300 K": 0.057, "600 K": 1.4, "900 K": 5.7}, "second": {"300 K": 0.018, "600 K": 0.4, "900 K": 1.8}, "third": {"300 K": 0.014, "600 K": 0.39, "900 K": 1.6}}, "undoped_carriers_of_each_sign_per_cm3": {"300 K": 1.2e+17, "600 K": 3.7e+18, "900 K": 1.9e+19}, "fermi_level_below_the_valence_band_top_eV": {"300 K": [-0.06, 0.01, 0.11, 0.24], "600 K": [-0.13, -0.08, 0.05, 0.22], "900 K": [-0.16, -0.14, -0.03, 0.19]}, "conductivity_mass_in_electron_masses": {"300 K": [0.28, 0.29, 0.35, 0.49], "600 K": [0.39, 0.39, 0.42, 0.57], "900 K": [0.52, 0.52, 0.53, 0.67]}, "seebeck_mass_in_electron_masses": {"300 K": [0.58, 0.64, 1.2, 2.1], "600 K": [1.3, 1.3, 1.6, 2.0], "900 K": [1.7, 1.7, 1.7, 1.8]}, "highest_power_factor_over_relaxation_time_1e10_W_per_m_K2_s": {"300 K": 29, "600 K": 64, "900 K": 85}, "doping_at_that_power_factor_per_cm3": {"300 K": 4e+20, "600 K": 5e+20, "900 K": 7e+20}, "seebeck_coefficient_at_that_power_factor_microvolt_per_K": {"300 K": 100, "600 K": 146, "900 K": 164}, "gap_of_these_bands_eV": 0.21}, "structure": {"cell": {"a": 14.282, "b": 4.186, "c": 6.737, "beta": 114.72}, "sites": [["Sb", "4i", 0.2295, 0, 0.2387], ["Te", "4i", 0.4181, 0, 0.0624], ["Se", "4i", 0.1349, 0, 0.4889]], "relaxed_in": "r²SCAN+rVV10", "starting_structure": "a calculated one from the Alexandria database"}, "ground_state": {"method": "r²SCAN+rVV10", "program": "dft", "energy_above_hull_meV_per_atom": 48, "magnetic_order": "none"}, "notes_on_the_results": {"notes": ["The bands are r²SCAN's, corrected by a fit to HSE06's own levels at 56 k-points. Near the edges the fit misses a point that is left out of it by about 9 meV, on average.", "The bands have a gap of 0.21 eV, against an overlap of 0.03 eV in r²SCAN with spin–orbit coupling. HSE06 was made self-consistent on a thin k-mesh, which can widen a narrow gap by about 0.05 eV.", "Within 0.3 eV of their top, the valence bands have maxima at a point near k = (0.04, 0, 0.27) (2 valleys), at a point near k = (0, 0.15, 0) (2 valleys, 0.14 eV lower), at a point near k = (0.33, 0.29, −0.32) (4 valleys, 0.16 eV lower), at a point near k = (0.27, 0.25, 0.03) (4 valleys, 0.22 eV lower) and further off at other points. Here k is in the reciprocal axes of the conventional cell. Valleys with a barrier of under 15 meV between them count as one.", "If the real crystal has a gap, even HSE06 may leave it too narrow or closed, since the structure was relaxed without one, which can move the bonds that set it.", "The undoped crystal's own electrons and holes change the coefficient by 10 μV/K or more up to 10¹⁸ per cm³ at 300 K, up to 10¹⁹ at 600 K and up to 10²⁰ at 900 K, and the second set's often at heavier doping and lower temperature too. Those values, of which some even have their sign reversed, hang on the gap, and on giving electrons and holes the same relaxation time.", "The remaining notes are on the crystal's structure and ground state.", "The ground state's bands, in r²SCAN+rVV10, touch or overlap only slightly, and that functional can close a real gap."]}, "run_times": {"this_property": ["r²SCAN single point (6 atoms, 48 k-points): 10 s on 4 vCPUs (AMD EPYC 7R32).", "r²SCAN single point (6 atoms, 192 k-points): 11 s on 4 vCPUs (AMD EPYC).", "r²SCAN single point with band energies, 2 runs (6 atoms, 135 k-points): 9 s (bands at 205 k-points) and 23 s (bands at 1,133 k-points) on 16 vCPUs (AMD EPYC).", "r²SCAN single point with band energies, 3 runs (6 atoms, 135 k-points): from 8 s (bands at 10 k-points) to 17 s (bands at 79 k-points) on 4 vCPUs (AMD EPYC), summing to 36 s.", "r²SCAN+SOC single point with band energies, 11 runs (6 atoms, 120 k-points): from 9 s (bands at 4 k-points) to 27 s (bands at 131 k-points) on 16 vCPUs (AMD EPYC), summing to 3.3 min.", "Gaussian-process model of a hybrid's correction to the bands, 4 runs: 2 to 3 s each on 4 vCPUs (AMD EPYC), summing to 9 s.", "HSE06+SOC single point with band energies, 3 runs (6 atoms, 30 k-points, light settings): from 52 s (bands at 18 k-points) to 63 s (bands at 13 k-points) on 16 vCPUs (AMD EPYC), summing to 2.8 min.", "BoltzTraP2, band interpolation and Boltzmann transport (6 atoms, 4 bands, 738 irreducible k-points): 34 s on 4 vCPUs (AMD EPYC).", "BoltzTraP2, band interpolation and search for valleys (6 atoms, 4 bands, 738 irreducible k-points): 30 s on 4 vCPUs (AMD EPYC).", "Together these used 1.9 vCPU-hours."]}}